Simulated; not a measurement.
{"formula": "CrCl3", "space_group": "C2/m", "property": "relaxed structure and ground state", "method": {"name": "r²SCAN+rVV10", "program": "dft", "in_general": "The crystal is relaxed with density functional theory in a plane-wave PAW code, using r²SCAN+rVV10, with spin. That is r²SCAN, a meta-GGA functional, with the nonlocal rVV10 term for dispersion forces. DFT starts from a learned potential's guess (PET-MAD or PET-OMat) where that lies near the starting structure, and from the starting structure too where the guess goes far. A few collinear magnetic orders are tried wherever a moment survives, and the relaxation keeps the starting symmetry unless such an order lowers it. All this is at 0 K, for perfectly ordered crystals, without zero-point energy, spin–orbit coupling or a Hubbard U.", "caveats": ["An early structure has it in P3₂12. This is the accepted one at room temperature, in C2/m."]}, "caution": "Some of these results are doubtful; see the notes after them.", "values": {"volume_Å3_per_atom": 22.18, "density_g_per_cm3": 2.96, "formation_energy_eV_per_atom": -1.594, "cohesive_energy_eV_per_atom": 3.51, "band_gap_eV": 2.37, "least_direct_gap_eV": 2.44, "magnetic_order": "ferromagnetic", "net_spin_moment_μB_per_formula_unit": 3.0, "largest_atomic_spin_moment_μB": 2.7}, "structure": {"cell": {"a": 5.962, "b": 10.322, "c": 6.082, "beta": 108.52}, "sites": [["Cr", "4g", 0, 0.1666, 0], ["Cl", "4i", 0.2208, 0, 0.2327], ["Cl", "8j", 0.2511, 0.3235, 0.2304]], "relaxed_in": "r²SCAN+rVV10", "starting_structure": "a calculated one from the Materials Project", "before_relaxation": {"space_group": "C2/m", "cell": {"a": 6, "b": 10.383, "c": 6.29, "beta": 107.49}, "sites": [["Cr", "4g", 0, 0.1667, 0], ["Cl", "4i", 0.2135, 0, 0.2234], ["Cl", "8j", 0.2481, 0.3222, 0.2224]]}}, "notes_on_the_results": {"notes": ["Relaxed CrCl₃: space group C2/m, 8 atoms in the primitive cell, 22.18 Å³ per atom, 2.96 g/cm³", "Neighbours: Cr has 6 Cl (4 at 2.34 and 2 at 2.35 Å) [CrCl₆ octahedron, angles 86 to 93°]. Cl1 has 2 Cr at 2.35 Å (94° apart). Cl2 has 2 Cr at 2.34 Å (94° apart). The shortest Cr–Cr distance is 3.44 Å.", "The strongest bonds, judged by their lengths, form layers, and the shortest contact between those is Cl–Cl at 3.62 Å.", "Formation energy: −1.594 eV per atom, from antiferromagnetic bcc Cr (space group Im-3m) and Cl₂ molecules.", "Magnetism: undecided, since the lowest states are too close to rank with confidence. One has opposed spins and no net moment, and the results here are for another, which is ferromagnetic, with a net moment of 3.00 μB per formula unit (μ₀M = 0.394 T). The moments within atomic spheres, whose radii are about 0.4 of each atom's shortest bond and so grow with it, are Cr 2.70 μB.", "No state is clearly lower than this one, of those found from 15 collinear starts. On the structure relaxed from parallel spins, rougher runs with fewer k-points give the states these energies in meV per Cr, by the share of Cr–Cr pairs that are opposed: none at 3.44 Å, all at 6.08 Å and all at 6.11 Å, −0.1; none at 3.44 Å, half at 6.08 Å and half at 6.11 Å, 0.0; parallel, 0; 1/3 at 3.44 Å, none at 6.08 Å and none at 6.11 Å, +3.9; all at 3.44 Å, all at 6.08 Å and none at 6.11 Å, +10.9. With the full k-points, and relaxed only where that promised a gain, the best other state lies 0.1 meV per Cr lower. That is within these runs' error, and here parallel spins are shown. The gap depends on the order: in r²SCAN+rVV10 and on the same k-points, the other state, with opposed spins and no net moment, has a gap that is 0.19 eV wider. The list leaves out further states, from +3.9 up.", "Band gap (r²SCAN+rVV10): 2.37 eV, indirect, from the zone-boundary point k = (0, 1, 0) to a point near k = (0.14, 1, 0.36). Both edges belong to the majority spin. The least direct gap within one spin is 2.44 eV, at the zone-boundary point k = (0, 1, 0). Here k is in the reciprocal axes of the conventional cell."]}, "run_times": {"this_calculation": ["r²SCAN+rVV10 single point, 16 runs: from 4 s (8 atoms, 32 k-points, light settings) to 8 s (16 atoms, 16 k-points, spin-polarised, light settings) on 4 vCPUs (AMD EPYC), summing to 88 s.", "r²SCAN+rVV10 single point, 6 runs (spin-polarised, light settings): from 4 s (16 atoms, 18 k-points) to 15 s (32 atoms, 10 k-points) on 16 vCPUs, summing to 48 s.", "r²SCAN+rVV10 relaxation, 5 runs (spin-polarised): from 10 s (8 atoms, 240 k-points, 2 steps) to 19 s (8 atoms, 48 k-points, 8 steps) on 16 vCPUs, summing to 64 s.", "r²SCAN+rVV10 single point with band energies, 3 runs (8 atoms, 240 k-points, spin-polarised): from 8 s (bands at 10 k-points) to 21 s (bands at 15 k-points) on 16 vCPUs (Intel Xeon), summing to 43 s.", "Together these used 47 vCPU-minutes."]}}